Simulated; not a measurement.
{"material": "amorphous Sr₀.₉Y₀.₁O₁.₀₅ on 4H-SiC", "family": "amorphous insulators on GaN and silicon carbide", "design": {"channel": "4H-SiC", "host": "Sr", "guest": "Y", "share": 0.1, "nitrogen": 0}, "what": "one cell of amorphous Sr₀.₉Y₀.₁O₁.₀₅", "formula": "Sr41Y4O47", "method": "Quenched from the melt with the learned potential PET-MAD, which also gave the vibrations, and relaxed with its cell in r²SCAN (our DFT code). The gap with vibrations is from one snapshot, so its difference from the gap at rest is noisy. A gap is at Γ. It passes over one filled level for every 20 anions, and up to as many empty ones that are spread over fewer than ten atoms. Our DFT code is version 0.2.0, and VASP is version 6.6.1, in our patched build r10. PET-MAD gives forces in two ways, as the gradient of its energy and by a quicker direct prediction, which needn't agree with it. This cell was quenched with the gradient, and the glasses in the method's own check against measurements with the direct forces. The optical permittivity is from r²SCAN in VASP.", "check_against_measurements": {"summary": "Barriers for holes were compared with 18 photoemission values from three groups, mostly of simple oxides on GaN. A change of insulator within one group's values was 0.63 eV off, against 1.03 eV for predicting no change, but among the metal oxides alone it was hardly better than predicting no change. Barriers for electrons failed the same check (1.6 eV off, no better than no change), and oxynitrides, the interface's own dipole and the other properties are unchecked.", "properties": {"barrier for holes": {"bar": "missed, with an error in a change of 0.63 eV, where 0.5 was allowed and predicting no change gives 1.03", "least_change_taken_as_resolved": "0.65 eV"}}, "failed": {"barrier for electrons": "an error in a change of 1.63 eV, against a bar of 0.50 and 1.60 for predicting no change"}}, "known_limit": "Against 12 measured cases on GaN and SiC, ten of this method's conduction edges were within about 0.8 eV, as often high as low. MgO's was about 3 eV too low, and that of an oxide of Al and Ti 1.5 eV too high. So a change in the barrier for electrons between insulators was no better than predicting none.", "caveats": ["By our own rule, a cell is partly crystallised if its cations' strongest Bragg peak is over half a perfect crystal's. Glassy ones have 0.15 to 0.4 of it, and some lie between.", "The hybrid's gaps of these glasses can miss those of real films by about 2 eV either way. Silica's is 9.9 eV against a measured 8.9 (Afanas'ev and Stesmans, 2000), and MgO's barriers on GaN are 2.3 eV for holes and 0.1 for electrons, against a measured 1.2 and 2.8 (Supardan and colleagues, 2019)."], "quench_ps": 13.8, "partly_crystallised": false, "density_g_cm3": 4.468, "optical_permittivity_zz": 3.418, "gap_ev": {"r2scan": 2.918, "hse06": 3.799, "dielectric_dependent_pbe0": 4.878, "dielectric_dependent_pbe0_with_vibrations": 4.754}, "cations": {"Sr": {"anions_around": 5.171, "median_bond_angstrom": 2.512}, "Y": {"anions_around": 4.75, "median_bond_angstrom": 2.195}}, "largest_force_left_ev_angstrom": 0.019, "structure_from_learned_potential": {"lattice_angstrom": [[11.984, 0.0, 0.0], [0.0, 11.984, 0.0], [0.0, 0.0, 11.984]], "sites_fractional": [["Sr", 0.7938, 0.3154, 0.0216], ["Sr", 0.2479, 0.3974, 0.36], ["Sr", 0.1215, 0.1145, 0.7912], ["Sr", 0.8328, 0.1599, 0.2514], ["Sr", 0.946, 0.7004, 0.0414], ["Sr", 0.3573, 0.7765, 0.7537], ["Sr", 0.1759, 0.9, 0.5664], ["Sr", 0.9453, 0.4549, 0.4234], ["O", 0.3652, 0.6818, 0.2994], ["Sr", 0.7376, 0.9122, 0.1409], ["O", 0.4064, 0.4361, 0.9491], ["O", 0.0095, 0.1358, 0.6312], ["Sr", 0.6681, 0.3702, 0.3302], ["Sr", 0.2108, 0.0834, 0.2094], ["O", 0.5923, 0.7434, 0.4557], ["O", 0.8129, 0.0931, 0.0521], ["O", 0.0048, 0.0699, 0.2167], ["Sr", 0.6642, 0.5727, 0.5806], ["O", 0.7904, 0.7471, 0.6331], ["Sr", 0.0083, 0.8779, 0.2915], ["Sr", 0.7836, 0.9836, 0.8778], ["O", 0.3931, 0.1665, 0.8719], ["Sr", 0.3603, 0.3395, 0.7641], ["O", 0.9785, 0.9947, 0.8738], ["O", 0.2565, 0.2928, 0.1835], ["Sr", 0.3581, 0.1252, 0.4213], ["Sr", 0.0578, 0.3855, 0.1696], ["O", 0.9539, 0.4414, 0.6511], ["Sr", 0.0106, 0.4389, 0.8753], ["Sr", 0.3691, 0.9788, 0.9743], ["O", 0.6774, 0.0417, 0.2821], ["Sr", 0.6148, 0.8489, 0.6519], ["O", 0.8508, 0.3658, 0.229], ["Sr", 0.8088, 0.7535, 0.4284], ["O", 0.2357, 0.9423, 0.7581], ["O", 0.764, 0.8035, 0.9636], ["Sr", 0.2251, 0.6722, 0.1504], ["Sr", 0.1219, 0.8543, 0.912], ["O", 0.7609, 0.5508, 0.3987], ["Sr", 0.0698, 0.6192, 0.6618], ["O", 0.1112, 0.5445, 0.2814], ["O", 0.4953, 0.9135, 0.81], ["O", 0.8374, 0.5207, 0.9827], ["O", 0.0115, 0.6978, 0.8407], ["O", 0.5957, 0.6649, 0.7857], ["O", 0.5194, 0.4399, 0.6802], ["O", 0.2635, 0.589, 0.7512], ["O", 0.1876, 0.0051, 0.4036], ["O", 0.1836, 0.0686, 0.0065], ["O", 0.0782, 0.3041, 0.3977], ["Sr", 0.2402, 0.2686, 0.9859], ["Sr", 0.5263, 0.3042, 0.5354], ["O", 0.1993, 0.5063, 0.5251], ["Sr", 0.4562, 0.3779, 0.1431], ["O", 0.1648, 0.3204, 0.8042], ["O", 0.0047, 0.2702, 0.0022], ["Y", 0.2834, 0.5662, 0.9209], ["Sr", 0.3785, 0.5654, 0.5874], ["Sr", 0.8289, 0.2526, 0.6716], ["O", 0.0954, 0.8142, 0.1159], ["O", 0.3923, 0.0127, 0.2447], ["Sr", 0.7827, 0.5631, 0.1849], ["Y", 0.5304, 0.6185, 0.3325], ["Y", 0.9961, 0.0923, 0.0329], ["O", 0.3366, 0.2378, 0.5895], ["O", 0.0386, 0.7657, 0.5079], ["O", 0.7399, 0.0135, 0.6823], ["O", 0.5624, 0.9864, 0.0459], ["O", 0.8486, 0.7582, 0.2234], ["O", 0.3215, 0.768, 0.5529], ["O", 0.1413, 0.5188, 0.0183], ["Sr", 0.125, 0.3282, 0.6055], ["Sr", 0.6898, 0.0589, 0.4818], ["O", 0.5044, 0.4836, 0.4409], ["Sr", 0.595, 0.4676, 0.8586], ["O", 0.5992, 0.2536, 0.093], ["Sr", 0.8085, 0.6698, 0.8183], ["O", 0.7129, 0.2935, 0.8368], ["Sr", 0.4272, 0.8634, 0.3968], ["Sr", 0.1889, 0.6686, 0.4149], ["Sr", 0.4017, 0.0569, 0.6994], ["Sr", 0.9094, 0.9237, 0.6316], ["O", 0.7297, 0.2592, 0.4928], ["O", 0.8754, 0.9681, 0.4374], ["O", 0.491, 0.0116, 0.5242], ["O", 0.3292, 0.7409, 0.9626], ["Sr", 0.5604, 0.7829, 0.9487], ["Y", 0.5386, 0.1077, 0.1991], ["O", 0.5895, 0.5245, 0.1909], ["Sr", 0.5863, 0.1566, 0.9197], ["Sr", 0.0232, 0.1175, 0.4347], ["O", 0.4933, 0.2473, 0.3269]]}, "structure_after_r2scan": {"lattice_angstrom": [[12.671, 0.318, 0.05], [0.318, 11.146, 0.17], [0.05, 0.17, 12.379]], "sites_fractional": [["Sr", 0.7955, 0.298, 0.022], ["Sr", 0.1948, 0.463, 0.3328], ["Sr", 0.1275, 0.1276, 0.8085], ["Sr", 0.8227, 0.1175, 0.2484], ["Sr", 0.9078, 0.7359, 0.0034], ["Sr", 0.376, 0.7726, 0.7491], ["Sr", 0.1878, 0.9415, 0.5881], ["Sr", 0.9437, 0.5135, 0.4575], ["O", 0.3234, 0.6273, 0.2921], ["Sr", 0.7158, 0.916, 0.1057], ["O", 0.4316, 0.4416, 0.9495], ["O", 0.0615, 0.1144, 0.618], ["Sr", 0.6774, 0.3768, 0.3412], ["Sr", 0.2136, 0.0334, 0.221], ["O", 0.5721, 0.7399, 0.4185], ["O", 0.8352, 0.0687, 0.0599], ["O", 0.0149, 0.0945, 0.2242], ["Sr", 0.6539, 0.5856, 0.5513], ["O", 0.7827, 0.7501, 0.5903], ["Sr", 0.9881, 0.8463, 0.2736], ["Sr", 0.8191, 0.0337, 0.8586], ["O", 0.3842, 0.1712, 0.8768], ["Sr", 0.3456, 0.3494, 0.7649], ["O", 0.9995, 0.9947, 0.8767], ["O", 0.2361, 0.2684, 0.2187], ["Sr", 0.3386, 0.2098, 0.3776], ["Sr", 0.0249, 0.3137, 0.203], ["O", 0.9258, 0.4642, 0.6566], ["Sr", 0.0219, 0.4493, 0.9161], ["Sr", 0.3588, 0.9636, 0.9629], ["O", 0.6654, 0.9993, 0.2904], ["Sr", 0.6517, 0.8752, 0.6933], ["O", 0.8308, 0.3323, 0.2175], ["Sr", 0.7501, 0.7872, 0.38], ["O", 0.2549, 0.9479, 0.7726], ["O", 0.7517, 0.8409, 0.9163], ["Sr", 0.1897, 0.6831, 0.1467], ["Sr", 0.1265, 0.8306, 0.8866], ["O", 0.7712, 0.5594, 0.3887], ["Sr", 0.1062, 0.5888, 0.6877], ["O", 0.0711, 0.6371, 0.3065], ["O", 0.5024, 0.9105, 0.8196], ["O", 0.8411, 0.5242, 0.9883], ["O", 0.0107, 0.6668, 0.8473], ["O", 0.628, 0.6485, 0.7712], ["O", 0.5036, 0.4208, 0.6761], ["O", 0.2906, 0.5823, 0.7589], ["O", 0.1508, 0.9416, 0.3882], ["O", 0.1935, 0.0615, 0.022], ["O", 0.0539, 0.3306, 0.4045], ["Sr", 0.2313, 0.2707, 0.0181], ["Sr", 0.5242, 0.285, 0.5365], ["O", 0.1997, 0.5111, 0.5206], ["Sr", 0.483, 0.3846, 0.1364], ["O", 0.1579, 0.3468, 0.7987], ["O", 0.0159, 0.2547, 0.0112], ["Y", 0.2965, 0.5616, 0.9308], ["Sr", 0.3752, 0.5564, 0.5711], ["Sr", 0.8238, 0.2612, 0.6675], ["O", 0.0602, 0.8444, 0.0883], ["O", 0.3895, 0.0301, 0.2935], ["Sr", 0.7842, 0.5564, 0.1828], ["Y", 0.4943, 0.6188, 0.3172], ["Y", 0.0154, 0.0543, 0.0463], ["O", 0.3278, 0.2326, 0.5843], ["O", 0.0828, 0.7752, 0.596], ["O", 0.7845, 0.033, 0.6687], ["O", 0.5313, 0.9715, 0.0638], ["O", 0.8266, 0.7658, 0.1926], ["O", 0.344, 0.7849, 0.5596], ["O", 0.1731, 0.501, 0.0391], ["Sr", 0.1345, 0.3151, 0.5915], ["Sr", 0.7066, 0.0632, 0.4883], ["O", 0.5161, 0.4867, 0.4414], ["Sr", 0.5941, 0.4452, 0.8335], ["O", 0.6025, 0.2266, 0.0924], ["Sr", 0.8323, 0.6264, 0.7637], ["O", 0.7207, 0.255, 0.8427], ["Sr", 0.454, 0.9034, 0.444], ["Sr", 0.1925, 0.7266, 0.4359], ["Sr", 0.4046, 0.0651, 0.7048], ["Sr", 0.9206, 0.8939, 0.5988], ["O", 0.7164, 0.2722, 0.51], ["O", 0.8768, 0.9691, 0.4124], ["O", 0.5402, 0.0218, 0.5707], ["O", 0.3079, 0.7451, 0.9671], ["Sr", 0.5848, 0.7605, 0.9342], ["Y", 0.5329, 0.0907, 0.213], ["O", 0.5916, 0.5378, 0.1925], ["Sr", 0.5664, 0.1344, 0.928], ["Sr", 0.0217, 0.11, 0.4248], ["O", 0.5083, 0.2548, 0.3164]]}, "run_times": ["r²SCAN and HSE06 on the channel's crystal in our DFT code (8 atoms): 8 s on 16 vCPUs (Intel Xeon).", "melt and quench of the insulator on the channel with PET-MAD, 10 runs (272 atoms): 729 to 3,270 s each on 16 vCPUs (AMD EPYC, Intel Xeon).", "r²SCAN relaxation of the stack in our DFT code, 10 runs (368 atoms): 318 to 1,386 s each on 16 vCPUs (Intel Xeon).", "melt, quench and vibrations of the glass with PET-MAD, on its energy's gradient, 6 runs (92 atoms): 2,217 to 3,689 s each on 4 vCPUs (AMD EPYC).", "r²SCAN relaxation of the glass in our DFT code, 6 runs (92 atoms): 146 to 707 s each on 16 vCPUs (AMD EPYC, Intel Xeon).", "levels of the glass in our DFT code, once with HSE06 and twice with dielectric-dependent PBE0, 6 runs (92 atoms): 239 to 490 s each on 16 vCPUs (AMD EPYC, Intel Xeon)."]}